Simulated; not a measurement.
{"formula": "ScPaCl6", "space_group": "C2/m", "property": "orbital make-up of the electronic states", "method": {"name": "r²SCAN+rVV10, with Löwdin's projections of the states", "program": "our DFT code", "known_error": "In our tests on 61 crystals, our DFT code and VASP agreed within 0.05 eV on a centre and 1 point on a share nine times in ten, but another choice of orbitals often changes a share by 10 to 60% of itself, and typically moves a centre by 0.1 eV, or by 0.3 for an early metal's d and 0.7 for a metal's p."}, "notes": ["Our DFT code projects the states on free atoms' orbitals, made orthogonal by Löwdin's method, and our own script averages over energy, so counts and shares are approximate.", "A shell's centre is the mean energy of the middle 80% of its filled states, over all its element's atoms, and its marks are the means around their 10% and 90% points. Its count includes its share of the bonds, so a formally empty shell has one too.", "In reality the 5f states of Pa are much changed by spin–orbit coupling and by correlation, which are left out, so their figures are only a rough guide.", "The shares of the highest filled and the lowest empty state are means over any states that are degenerate with them. Those within 0.3 eV can differ, since a flatter band nearby can outweigh that state.", "The rest of the states lies in shells that aren't named, such as most elements' outer s, or in no orbital, as between the atoms. Most metals' empty p shells aren't projected on, so their neighbours' counts and shares take in part of that weight.", "The d shells of Sc and Pa are wide enough to take in part of the neighbours' states, so their weight in the filled states can be too high.", "The remaining notes are on the crystal's structure and ground state.", "Few compounds of Pa have been made, so a missing competing phase is likelier than usual.", "A partly filled 5f shell has several states in r²SCAN, and a calculation can end in one that is up to 0.1 eV per atom above the lowest, with another gap and another ranking of the magnetic orders.", "r²SCAN puts the filled 5f levels of protactinium too high and the empty ones too low, so the real gap may be much wider than r²SCAN's, as it was by 1.5 to 2 eV in our tests of three dioxides.", "r²SCAN+rVV10 can choose the wrong magnetic order, or give one to a crystal that really has none."], "caution": "The crystal's structure or ground state is in some doubt; see the notes after the results.", "structure": {"cell": {"a": 6.478, "b": 11.006, "c": 6.453, "beta": 108.27}, "sites": [["Sc", "2a", 0, 0, 0], ["Pa", "2d", 0, 0.5, 0.5], ["Cl", "4i", 0.2487, 0, 0.7639], ["Cl", "8j", 0.2294, 0.1637, 0.2399]], "relaxed_in": "r²SCAN+rVV10", "starting_structure": "a calculated one from the Alexandria database"}, "values": {"filled_shells": {"Sc 3d": {"electrons_per_atom": 1.5, "centre_eV": -4.29, "lower_mark_eV": -7.7, "upper_mark_eV": -0.1}, "Pa 6d": {"electrons_per_atom": 1.5, "centre_eV": -5.92, "lower_mark_eV": -6.8, "upper_mark_eV": -4.0}, "Pa 5f": {"electrons_per_atom": 2.0, "centre_eV": -1.59, "lower_mark_eV": -5.3, "upper_mark_eV": -0.3}, "Cl 3p": {"electrons_per_atom": 5.3, "centre_eV": -5.32, "lower_mark_eV": -6.5, "upper_mark_eV": -4.3}}, "shares_within_0.3_eV_of_the_valence_band_top_percent": {"Sc 3d": 47, "Pa 5f": 33, "Pa 6d": 10, "Cl 3p": 6, "the rest": 4}, "shares_within_0.3_eV_of_the_conduction_band_bottom_percent": {"Pa 5f": 63, "Sc 3d": 21, "Pa 6d": 6, "Cl 3p": 6, "the rest": 4}, "shares_of_the_highest_filled_state_percent": {"Sc 3d": 65, "Pa 6d": 22, "Cl 3p": 9, "the rest": 5}, "shares_of_the_lowest_empty_state_percent": {"Pa 5f": 82, "Cl 3p": 9, "Sc 3d": 5, "the rest": 3}}, "ground_state": {"method": "r²SCAN+rVV10", "program": "our DFT code", "energy_above_hull_meV_per_atom": 66, "magnetic_order": "antiferromagnetic"}, "notes_on_the_results": {"notes": ["Energies are from the valence-band top, and states are counted down to −12 eV, or −17 for Sc 3d, Pa 6d and Cl 3p. A shell may have gaps between its marks, so its centre is a mean and needn't be a level. Weight in a distant band can pull a mark far out, and the centre too.", "The remaining notes are on the crystal's structure and ground state.", "The ground state's moments on protactinium are the spins alone, without the orbital moments that spin–orbit coupling brings. The real moments on protactinium, and their order, may be quite different, or they may vanish."]}, "run_times": {"this_property": ["Our DFT code, r²SCAN+rVV10 single point with density of states (16 atoms, 75 k-points, 405-point k-mesh for the density of states, spin-polarised): 68 s on 16 vCPUs (Intel Xeon)."]}}